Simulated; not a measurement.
{"property": "adsorption energy", "adsorbate": "Ta(NMe2)5", "adsorbate_name": "pentakis(dimethylamido)tantalum", "adsorbate_formula": "C10H30N5Ta", "surface": "bare hexagonal La₂O₃(0001)", "series": ["Adsorption of compounds of Ta on bare hexagonal La₂O₃(0001), changing the ligands", "Adsorption of Ta(NMe2)5 on bare oxides, changing the oxide"], "definition": "The energy of the slab with one adsorbate, less those of the relaxed clean slab and the free adsorbate, so that a negative one means binding. It has no zero-point, thermal or spin–orbit term.", "method": "Plane-wave PAW DFT, with a dipole correction and Gaussian smearing of 0.01 eV, extrapolated to none. r²SCAN+rVV10 relaxed the slabs at a cutoff of 570 eV with the Γ point. rev-vdW-DF2, RPBE-D3, HSE06-D3 and ωB97M-V are self-consistent single points on those structures, at 510 eV (570 for ωB97M-V). D3 is the dftd3 library's, with zero damping for RPBE and Becke–Johnson damping for HSE06. The free adsorbate is in a box, at Γ, relaxed from a conformer that the learned potential OrbMol chose. The DFT code's cutoffs are the middle of a smooth edge, and its single points have its search for lower electronic states. The slab's runs have no spin, and that with the adsorbate was tested for a magnetic state.", "slab": "The slab was cut from the bulk crystal, with 2 layers of five planes, of which the lowest is held. Its back is bare and relaxed. Its cell has 54 O and 36 La, and one adsorbate on one side, which is 0.83 per nm².", "search": "The learned potential PET-MAD with D3 and another learned potential proposed poses from 240 starts and 48 further moves. DFT took a few steps in 10 trials, and went on to relax 4. The search was for the whole molecule, and didn't look for its reactions, whose products may lie much lower. Starts were put in contact, so a barrier may lie between the gas and a structure here.", "known_errors": "Against 25 measured energies of small molecules on bare MgO, TiO₂ and ZnO, r²SCAN+rVV10 passed our check. It missed them by 0.12 eV on average (20% of their mean), always binding too strongly, and changes between like cases by 0.08 eV (23%). The other methods' errors in the energies were 9% in rev-vdW-DF2, 17% in RPBE-D3, 24% in HSE06-D3 and 19% in ωB97M-V. None of those adsorbates had Ta, so this case counts as unchecked. In 76 adsorptions of molecules on silicon and, less often, its oxide and nitride, mostly weak ones, the mean differences from our values corrected to CCSD(T) were 8% (0.05 eV) for r²SCAN+rVV10, 10% for rev-vdW-DF2, 12% for ωB97M-V, 15% for RPBE-D3 and 17% for HSE06-D3. In 70 random cases, two searches that were at least as thorough as this one differed by over 0.05 eV in five (by up to 1.2 eV, or about 50%), and in a sixth only one of them found a minimum with the molecule whole. So a lower structure is missed in a few per cent or more. In 25 cases, 1.3 to 2 times the area moved the energy by 0.02 eV on average (1%), and 0.19 at most. In 27 cases on nine crystalline faces, a slab half as thick again moved it by 0.01 eV on average (1%) and 0.08 at most, but on rutile TiO₂(110) the thickness moved it by up to 0.3 eV (12%).", "adsorption_energy_eV": {"r²SCAN+rVV10": -1.39, "rev-vdW-DF2": -0.85, "RPBE-D3": -0.74, "HSE06-D3": -1.91, "ωB97M-V": -1.49}, "agreement": "The 5 functionals agree on the sign. They span 1.17 eV, or 84% of r²SCAN+rVV10's value.", "log10_of_the_desorption_rate_per_s": {"about": "Only an estimate, which takes the binding energy for the barrier. Its prefactor of 1e16 per second is assumed, and could be off by two or three powers of ten. Each 0.1 eV of error in the energy is about another, and r²SCAN+rVV10 mostly binds too strongly, so the true rate is probably higher, and may lie outside the range. A reaction may come first.", "150 °C": {"r²SCAN+rVV10": -1, "range_over_the_functionals": [-7, 7]}, "300 °C": {"r²SCAN+rVV10": 4, "range_over_the_functionals": [-1, 9]}}, "in_r²SCAN+rVV10": {"geometry": {"about": "A bond here is a distance within 0.4 Å of the sum of two covalent radii, or 0.3 Å with H.", "binding": "Its Ta is bonded to 1 O of the surface; 2 of its N are each bonded to 1 La of the surface; 3 of its C are each bonded to 1 La of the surface; 1 of its H is bonded to 1 La of the surface. Within the slab 1 La–O bond formed.", "bonds_to_the_surface": {"adsorbate Ta (which had bonds to 5 N) to surface O (which had bonds to 3 La)": {"ang": [2.0], "bond_index_ICOBI": [0.8]}, "adsorbate N (which had bonds to 2 C and 1 Ta) to surface La (which had bonds to 6 O)": {"ang": [2.66, 2.88], "bond_index_ICOBI": [0.37, 0.23]}, "adsorbate C (which had bonds to 3 H and 1 N) to surface La (which had bonds to 6 O)": {"ang": [3.1, 3.16, 3.23], "bond_index_ICOBI": [0.04, 0.04, 0.07]}, "adsorbate H (which had bonds to 1 C) to surface La (which had bonds to 6 O)": {"ang": [2.67], "bond_index_ICOBI": [0.04]}}, "height_of_its_lowest_N_over_the_outermost_O_ang": 2.16, "its_most_changed_bonds_free_and_adsorbed_ang": {"Ta–N": [[1.985, 2.269], [2.027, 2.163], [2.042, 2.086], [2.026, 2.061]], "C–N": [[1.453, 1.44], [1.448, 1.46], [1.444, 1.455], [1.444, 1.453]], "C–H": [[1.089, 1.101], [1.099, 1.106], [1.1, 1.093], [1.1, 1.107]]}, "largest_move_in_the_slab_but_for_H_ang": {"O": 0.79}, "shortest_distance_to_its_periodic_images_ang": 4.11}, "parts_of_the_energy_eV": {"straining_the_slab": 1.48, "straining_the_adsorbate": 2.81, "between_its_periodic_images_without_the_slab": -0.03, "joining_the_two_in_those_shapes": -5.65}, "rVV10's_term_within_the_whole_eV": -1.13, "bader_charges_e": {"net_on_the_adsorbate's_atoms": -0.16, "at_its_closest_bonds_before_and_after": {"adsorbate Ta (which had bonds to 5 N)": [2.64, 2.77], "surface O (which had bonds to 3 La)": [-1.38, -1.34], "adsorbate N (which had bonds to 2 C and 1 Ta)": [-1.25, -1.22], "adsorbate H (which had bonds to 1 C)": [-0.03, -0.06]}}, "dipole_of_the_free_adsorbate_debye": 0.68, "shift_of_the_vacuum_level_on_adsorption_eV": -0.06, "other_relaxed_structures": [{"binding": "Its Ta is bonded to 1 O of the surface; 2 of its N are each bonded to 1 La of the surface; 2 of its C are each bonded to 1 La of the surface. Within the slab 1 La–O bond formed.", "closest_bonds": ["adsorbate Ta (which had bonds to 5 N) to surface O (which had bonds to 3 La), 2.06 Å", "adsorbate N (which had bonds to 2 C and 1 Ta) to surface La (which had bonds to 6 O), 2.66 Å"], "energy_from_the_same_zero_eV": -1.29}, {"binding": "Its H is near enough to the surface's La for a long or partial bond.", "closest_bonds": ["adsorbate H (which had bonds to 1 C) to surface La (which had bonds to 6 O), 2.77 Å"], "energy_from_the_same_zero_eV": -1.01}], "structure": {"about": "In Å, from the slab's nearest atom, with z along the outward normal.", "cell_ang": [[11.786, 0.0, 0.0], [-5.893, 10.207, 0.0], [0.0, 0.0, 34.0]], "adsorbate": ["Ta 0.18 -0.56 1.91", "C -0.65 2.49 2.01", "N -0.26 1.29 2.71", "C 0.25 1.68 4.01", "H 0.21 3.11 1.72", "H -1.25 2.28 1.12", "H -1.29 3.12 2.64", "H 0.71 0.83 4.53", "H -0.55 2.08 4.64", "H 1.01 2.47 3.93", "C 2.60 1.32 1.70", "N 2.17 0.01 2.13", "C 3.09 -0.44 3.15", "H 2.57 2.06 2.51", "H 1.97 1.71 0.89", "H 3.65 1.28 1.35", "H 2.78 -1.37 3.61", "H 3.18 0.31 3.95", "H 4.11 -0.59 2.74", "C 0.57 -2.40 4.47", "N -0.17 -1.38 3.77", "C -1.26 -0.95 4.63", "H 1.36 -2.82 3.86", "H -0.09 -3.23 4.78", "H 1.02 -2.01 5.39", "H -1.93 -1.78 4.88", "H -1.84 -0.15 4.17", "H -0.87 -0.57 5.59", "C -2.85 0.15 1.48", "N -2.00 -1.04 1.51", "C -2.77 -2.10 2.15", "H -2.85 0.69 2.45", "H -3.89 -0.09 1.22", "H -2.48 0.88 0.75", "H -3.56 -2.49 1.48", "H -2.14 -2.93 2.44", "H -3.28 -1.75 3.06", "C 0.28 -3.64 1.48", "N 1.10 -2.44 1.36", "C 2.49 -2.84 1.47", "H 0.16 -3.97 2.52", "H -0.72 -3.49 1.07", "H 0.76 -4.49 0.97", "H 2.77 -3.20 2.47", "H 2.69 -3.68 0.80", "H 3.17 -2.01 1.23"], "nearest_atoms_of_the_slab": ["O 0.00 0.00 0.00", "O -2.17 3.23 -0.71", "O 1.81 3.24 -0.86", "O -2.14 -3.62 -0.81", "O 1.79 -3.68 -1.45", "O -4.12 -0.24 -1.31", "O 3.79 -0.25 -0.80", "La -2.06 -1.31 -1.14", "La -0.26 -4.83 -1.47", "La -0.16 2.12 -1.33", "La 3.84 -4.79 -1.43", "La 3.77 2.03 -1.34", "La 1.78 -1.34 -1.21", "La -4.12 2.13 -1.38", "O -0.19 -7.00 -0.67", "O 5.70 -3.63 -0.64", "O -1.85 0.99 -2.75", "La -4.12 -4.71 -1.36", "La 5.67 -1.43 -1.42", "O 1.67 0.82 -2.71"]}}, "orbital_levels_from_the_vacuum_eV": {"about": "A thin slab's edges differ from a thick crystal's, and may be those of either face. An empty level within 1.2 eV of the vacuum is left out.", "r²SCAN+rVV10": {"clean_slab_over_the_whole_zone": {"highest_filled": -5.74, "lowest_empty": -1.34}, "free_adsorbate": {"highest_filled": -4.47}, "clean_slab_on_the_mesh": {"highest_filled": -5.81, "lowest_empty": -1.34}, "with_the_adsorbate_on_the_mesh": {"highest_filled": -4.14, "lowest_empty": -1.69, "shares_of_those_on_the_adsorbate": [0.98, 0.8]}}, "HSE06": {"clean_slab_over_the_whole_zone": {"highest_filled": -6.36}, "free_adsorbate": {"highest_filled": -5.08}, "clean_slab_on_the_mesh": {"highest_filled": -6.44}, "with_the_adsorbate_on_the_mesh": {"highest_filled": -4.7, "lowest_empty": -1.32, "shares_of_those_on_the_adsorbate": [0.98, 0.81]}}}, "runs_below": "They are those on the slab with its adsorbate, and any that ran out of memory. The references' had like inputs, and are left out with their warnings. The first steps were stopped after six on purpose, which the DFT code can call a failure.", "run_times": ["run in the DFT code that needed more memory, 5 runs: 96 to 999 s each on 8 vCPUs (AMD EPYC, Intel Xeon).", "relaxations with a learned potential, and not DFT (136 atoms): 34 s on one shared H100.", "search for poses with the learned potential PET-MAD-S 1.6.0 and D3 (136 atoms): 2,327 s on 16 vCPUs (AMD EPYC).", "r²SCAN+rVV10 first steps from several poses in the DFT code, 3 runs (136 atoms): 237 to 456 s each on 8 vCPUs (AMD EPYC).", "r²SCAN+rVV10 relaxation, 4 runs (136 atoms): 182 to 705 s each on 8 vCPUs (AMD EPYC, Intel Xeon).", "r²SCAN+rVV10 single point, 3 runs (136 atoms): 128 to 182 s each on 16 vCPUs (AMD EPYC).", "rev-vdW-DF2 and RPBE single points (136 atoms): 87 s on 8 vCPUs (Intel Xeon).", "HSE06 single point (136 atoms): 653 s on 8 vCPUs (Intel Xeon).", "ωB97M-V single point (136 atoms): 2,077 s on 16 vCPUs (Intel Xeon)."]}